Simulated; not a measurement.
{"formula": "C12H11Cl2HgNOS", "space_group": "P-1", "property": "orbital make-up of the electronic states", "method": {"name": "r²SCAN+rVV10, with Löwdin's projections of the states", "program": "our DFT code", "known_error": "In our tests on 61 crystals, our DFT code and VASP agreed within 0.05 eV on a centre and 1 point on a share nine times in ten, but another choice of orbitals often changes a share by 10 to 60% of itself, and typically moves a centre by 0.1 eV, or by 0.3 for an early metal's d and 0.7 for a metal's p."}, "notes": ["Our DFT code projects the states on free atoms' orbitals, made orthogonal by Löwdin's method, and our own script averages over energy, so counts and shares are approximate.", "A shell's centre is the mean energy of the middle 80% of its filled states, over all its element's atoms, and its marks are the means around their 10% and 90% points. Its count includes its share of the bonds, so a formally empty shell has one too.", "Energies are from the valence-band top, and states are counted down to −12 eV, or −17 for Hg 5d. A shell may have gaps between its marks, so its centre is a mean and needn't be a level. Weight in a distant band can pull a mark far out, and the centre too.", "The shares of the highest filled and the lowest empty state are means over any states that are degenerate with them. Those within 0.3 eV can differ, since a flatter band nearby can outweigh that state.", "These states are calculated without spin–orbit coupling, which would split Hg 5d.", "The remaining notes are on the crystal's structure and ground state.", "In a crystal of molecules, the gap in r²SCAN+rVV10 was typically 35 to 45% narrower than by G₀W₀ in our tests."], "caution": "Some of these results are doubtful; see the notes after them.", "structure": {"cell": {"a": 6.347, "b": 10.895, "c": 11.488, "alpha": 110.73, "beta": 99.26, "gamma": 107.82}, "sites": [["N", "2i", 0.222, 0.2001, 0.0181], ["H", "2i", 0.0321, 0.1663, 0.2637], ["H", "2i", 0.1295, 0.7268, 0.5951], ["H", "2i", 0.1048, 0.0657, 0.4601], ["H", "2i", 0.1963, 0.8217, 0.3807], ["H", "2i", 0.3417, 0.8688, 0.1008], ["H", "2i", 0.343, 0.8772, 0.8903], ["H", "2i", 0.2888, 0.5695, 0.4592], ["H", "2i", 0.3145, 0.8029, 0.251], ["H", "2i", 0.3293, 0.3265, 0.5706], ["H", "2i", 0.3514, -0.0099, 0.7035], ["H", "2i", 0.3933, 0.2214, 0.1965], ["Hg", "2i", 0.2525, 0.5286, 0.9088], ["C", "2i", 0.0222, 0.1768, 0.9324], ["C", "2i", 0.0233, 0.1689, 0.1699], ["C", "2i", 0.1829, 0.8562, 0.9157], ["C", "2i", 0.1828, 0.8516, 0.0348], ["C", "2i", 0.2258, 0.8616, 0.3072], ["C", "2i", 0.2245, 0.1978, 0.1353], ["C", "2i", 0.2735, 0.1108, 0.4482], ["C", "2i", 0.2978, 0.7731, 0.5838], ["C", "2i", 0.3604, 0.0202, 0.37], ["C", "2i", 0.3982, 0.2576, 0.5094], ["C", "2i", 0.3873, 0.6839, 0.5072], ["C", "2i", 0.423, 0.9203, 0.6451], ["O", "2i", 0.4107, 0.2251, 0.9831], ["S", "2i", 0.0697, 0.1926, 0.7923], ["Cl", "2i", 0.1856, 0.5189, 0.7004], ["Cl", "2i", 0.2885, 0.5366, 0.1186]], "relaxed_in": "r²SCAN+rVV10", "starting_structure": "a measured one from the Crystallography Open Database"}, "values": {"filled_shells": {"N 2p": {"electrons_per_atom": 2.4, "centre_eV": -6.74, "lower_mark_eV": -10.1, "upper_mark_eV": -2.5}, "H 1s": {"electrons_per_atom": 0.7, "centre_eV": -5.82, "lower_mark_eV": -9.7, "upper_mark_eV": -3.1}, "Hg 5d": {"electrons_per_atom": 9.9, "centre_eV": -6.05, "lower_mark_eV": -6.9, "upper_mark_eV": -4.5}, "C 2p": {"electrons_per_atom": 2.8, "centre_eV": -4.83, "lower_mark_eV": -9.2, "upper_mark_eV": -1.1}, "O 2p": {"electrons_per_atom": 4.6, "centre_eV": -2.75, "lower_mark_eV": -7.6, "upper_mark_eV": -0.3}, "S 3p": {"electrons_per_atom": 3.8, "centre_eV": -3.08, "lower_mark_eV": -6.6, "upper_mark_eV": -0.3}, "Cl 3p": {"electrons_per_atom": 5.5, "centre_eV": -2.27, "lower_mark_eV": -4.8, "upper_mark_eV": -1.4}}, "shares_within_0.3_eV_of_the_valence_band_top_percent": {"S 3p": 28, "C 2p": 28, "O 2p": 27, "Cl 3p": 7, "N 2p": 6, "Hg 5d": 2, "H 1s": 1, "the rest": 2}, "shares_within_0.3_eV_of_the_conduction_band_bottom_percent": {"C 2p": 25, "Cl 3p": 24, "N 2p": 5, "Hg 5d": 3, "O 2p": 1, "S 3p": 1, "H 1s": 1, "the rest": 40}, "shares_of_the_highest_filled_state_percent": {"C 2p": 34, "S 3p": 25, "O 2p": 23, "Cl 3p": 7, "N 2p": 6, "Hg 5d": 3, "H 1s": 1, "the rest": 1}, "shares_of_the_lowest_empty_state_percent": {"Cl 3p": 26, "C 2p": 22, "Hg 5d": 4, "N 2p": 2, "H 1s": 1, "the rest": 44}}, "ground_state": {"method": "r²SCAN+rVV10", "program": "our DFT code", "energy_above_hull_meV_per_atom": 269, "magnetic_order": "none"}, "notes_on_the_results": {"notes": ["What a shell has below the lowest energy that is counted, as in the 2s bands of N, O and F, is left out, so its count can be short. That limit may run through a band here, so the marks and centres of N 2p may depend on it.", "The rest of the states lies in shells that aren't named, such as most elements' outer s, or in no orbital, as between the atoms. At the conduction-band bottom it is so large that the named shells are a poor description. Most metals' empty p shells aren't projected on, so their neighbours' counts and shares take in part of that weight.", "The remaining notes are on the crystal's structure and ground state.", "Its volume ends 6% smaller than in the measured structure from which it began. The calculation leaves out thermal and zero-point expansion."]}, "run_times": {"this_property": ["Our DFT code, r²SCAN+rVV10 single point with density of states (58 atoms, 36 k-points, 324-point k-mesh for the density of states): 2.1 min on 16 vCPUs (AMD EPYC)."]}}